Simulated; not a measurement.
{"formula": "La2Ir3CuSb4", "space_group": "P-4m2", "property": "plasma frequency and Fermi velocity", "method": {"name": "r²SCAN", "program": "The DFT code and BoltzTraP2 26.3.1", "known_error": "In our tests on 28 metals, its plasma frequencies missed the measured ones by 13% in the median and were mostly too high, most of all in the magnets Fe and FeSn, at 1.7 and 2.6 times the measured."}, "notes": ["BoltzTraP2 interpolated the bands from 600 irreducible k-points. The sums over the Fermi surface are at 300 K, without spin–orbit coupling. The plasma frequency is Drude's, unscreened. All electrons are taken to have one mean free path λ, which isn't calculated. Correlations that make electrons heavier are left out."], "values": {"plasma_frequency_eV": 3.83, "rms_fermi_velocity_1e5_m_per_s": 5.31, "resistivity_times_mean_free_path_1e-16_ohm_m2": 18.8, "lowest_plasma_frequency_eV": 2.31, "highest_plasma_frequency_eV": 4.4, "resistivity_times_mean_free_path_along_best_axis_1e-16_ohm_m2": 14.5, "resistivity_times_mean_free_path_along_worst_axis_1e-16_ohm_m2": 45.7}, "structure": {"cell": {"a": 4.599, "c": 10.384}, "sites": [["La", "2g", 0, 0.5, 0.2438], ["Ir", "1a", 0, 0, 0], ["Ir", "2g", 0, 0.5, 0.6199], ["Cu", "1b", 0.5, 0.5, 0], ["Sb", "1c", 0.5, 0.5, 0.5], ["Sb", "1d", 0, 0, 0.5], ["Sb", "2g", 0, 0.5, 0.8713]], "relaxed_in": "r²SCAN", "starting_structure": "a calculated one from the Alexandria database"}, "ground_state": {"method": "r²SCAN", "program": "dft", "energy_above_hull_meV_per_atom": 39, "magnetic_order": "none"}, "notes_on_the_results": {"notes": ["The plasma frequency is 4.40 eV in the ab plane and 2.31 along c, with a root mean square of 3.83. On their own k-mesh, these sums have 0.44 states per eV and atom at the Fermi level.", "The resistivity times λ is 14.5 × 10⁻¹⁶ Ω m² in the ab plane and 45.7 along c, with a harmonic mean of 18.8."]}, "run_times": {"this_property": ["r²SCAN single point with band energies (10 atoms, 196 k-points, bands at 42 k-points): 23 s on 4 vCPUs (AMD EPYC).", "r²SCAN single point with band energies, 6 runs (10 atoms, 196 k-points): from 16 s (bands at 105 k-points) to 38 s (bands at 320 k-points) on 16 vCPUs (AMD EPYC), summing to 3.0 min.", "BoltzTraP2, band interpolation and Boltzmann transport, 4 runs (10 atoms, 6 bands): from 3 s (42 irreducible k-points) to 8 s (600 irreducible k-points) on 4 vCPUs (AMD EPYC), summing to 21 s.", "Together these used 51 vCPU-minutes."]}}